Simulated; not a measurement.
{"formula": "Y5Sn3", "space_group": "P6_3/mcm", "property": "relaxed structure and ground state", "method": {"name": "r²SCANh", "program": "dft", "in_general": "The crystal is relaxed with density functional theory in a plane-wave PAW code, using r²SCANh, a hybrid of r²SCAN with a tenth of exact exchange, with spin. DFT starts from a learned potential's guess (PET-MAD or PET-OMat) where that lies near the starting structure, and from the starting structure too where the guess goes far. A few collinear magnetic orders are tried wherever a moment survives, and the relaxation keeps the starting symmetry unless such an order lowers it. All this is at 0 K, for perfectly ordered crystals, without zero-point energy, spin–orbit coupling, a Hubbard U or long-range dispersion forces. Here r²SCAN relaxes each crystal first and searches its magnetic orders. r²SCANh then relaxes it again on a coarser k-mesh, and its energy is corrected to the usual mesh by the change that r²SCAN shows between the two. That leaves an error of about 2 meV per atom in an insulator, and up to 20 in a metal. Where both functionals give a crystal no moments and a gap of over 0.15 eV, and r²SCAN shows that the coarser mesh displaces its structure, that is corrected in the same way."}, "notes": ["r²SCANh began from r²SCAN's result, and ran on a coarser k-mesh. Its energy is corrected to the usual mesh by the change that r²SCAN shows between the two, which in a metal leaves it uncertain by 5 to 20 meV per atom."], "structure": {"cell": {"a": 8.947, "c": 6.593}, "sites": [["Y", "4d", "1/3", "2/3", 0], ["Y", "6g", 0.2401, 0, 0.25], ["Sn", "6g", 0.606, 0, 0.25]], "relaxed_in": "r²SCANh", "starting_structure": "a measured one from the Crystallography Open Database", "before_relaxation": {"space_group": "P6_3/mcm", "cell": {"a": 8.902, "c": 6.536}, "sites": [["Y", "4d", "1/3", "2/3", 0], ["Y", "6g", 0.25, 0, 0.25], ["Sn", "6g", 0.61, 0, 0.25]]}}, "values": {"volume_Å3_per_atom": 28.57, "density_g_per_cm3": 5.82, "formation_energy_eV_per_atom": -0.889, "band_gap_eV": 0.0, "magnetic_order": "none"}, "measured": ["Measured at an unlisted temperature: a = 8.902 Å and c = 6.536 Å (Acta Chemica Scandinavica 18, 2394, 1964; COD 1527516). The relaxed volume is 1.9% larger. In the measured cell, the relaxed fractional coordinates put every atom within 0.09 Å of its measured place."], "notes_on_the_results": {"notes": ["Relaxed Y₅Sn₃: space group P6_3/mcm, 16 atoms in the primitive cell, 28.57 Å³ per atom, 5.82 g/cm³", "Neighbours: Y1 has 6 Sn at 3.21 Å and 8 Y (2 at 3.30 and 6 at 3.85 Å). Y2 has 5 Sn (2 at 3.08, 1 at 3.27 and 2 at 3.57 Å) and 10 Y (2 at 3.72, 4 at 3.85 and 4 at 3.93 Å). Sn has 9 Y at 3.08 to 3.57 Å. The shortest Sn–Sn distance is 3.80 Å.", "Formation energy: −0.889 eV per atom, from hcp Y (space group P6_3/mmc, ferromagnetic in the lowest state that our search found in r²SCANh, unlike the real metal; the moments lower it by about 75 meV per atom) and grey Sn (space group Fd-3m).", "Magnetism: no moments. r²SCAN gives moments, which didn't survive in r²SCANh. Weak ones can be lost as a run starts, so that isn't certain.", "r²SCAN had relaxed the crystal to 28.64 Å³ per atom.", "Band gap (r²SCANh): none, so it is a metal."]}, "run_times": {"this_calculation": ["r²SCAN single point, 8 runs (16 atoms): from 7 s (36 k-points) to 2.2 min (96 k-points, spin-polarised, light settings) on 4 vCPUs (AMD EPYC), summing to 4.8 min.", "r²SCAN single point, 6 runs: from 11 s (16 atoms, 288 k-points) to 73 s (32 atoms, 48 k-points, spin-polarised, light settings) on 16 vCPUs (AMD EPYC), summing to 3.1 min.", "r²SCAN relaxation (16 atoms, 150 k-points, 4 steps): 10 s on 16 vCPUs (AMD EPYC).", "r²SCANh single point, 3 runs (16 atoms, 36 k-points): from 1.9 min to 5.5 min (spin-polarised) on 16 vCPUs, summing to 12 min.", "r²SCANh relaxation (16 atoms, 36 k-points, 4 steps): 6.5 min on 16 vCPUs (AMD EPYC).", "Together these used 6.1 vCPU-hours."]}}